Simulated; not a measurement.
{"formula": "Cs3(B12H12)Cl", "space_group": "R-3m", "property": "spin–orbit splittings at the band edges", "method": {"name": "r²SCAN with spin–orbit coupling", "program": "dft", "known_error": "In our tests on 11 semiconductors with no atom heavier than tellurium, r²SCAN's split-off energies were typically 5% under the measured ones (in Carrier and Wei, arXiv:cond-mat/0403409), while its gaps are usually too narrow, and its spin splittings have had only one test against measurement (Sakano et al., arXiv:1205.3005)."}, "notes": ["The bands, and so the gap, were made self-consistent with spin–orbit coupling, with no atom moved.", "The crystal has an inversion, which with time reversal keeps every level twofold, so no band's spins are split.", "Coordinates of k are in the reciprocal axes of the conventional cell.", "The remaining notes are on the crystal's structure and ground state.", "The gap in r²SCAN is typically 20 to 30% too narrow, by our tests."], "structure": {"cell": {"a": 10.387, "c": 11.784}, "sites": [["Cs", "9d", 0.5, 0, 0.5], ["B", "18h", 0.0569, 0.9431, 0.3862], ["B", "18h", 0.0922, 0.9078, 0.5271], ["H", "18h", 0.0976, 0.9024, 0.306], ["H", "18h", 0.1575, 0.8425, 0.5473], ["Cl", "3a", 0, 0, 0]], "relaxed_in": "r²SCAN", "starting_structure": "a calculated one from the Materials Project"}, "values": {"r²SCAN_gap_without_the_coupling_eV": 5.62, "r²SCAN_gap_with_the_coupling_eV": 5.6, "valence_top_at": "zone-boundary point k = (0.5, 0, 0.5)", "conduction_bottom_at": "Γ", "valence_spin_splitting_meV": 0, "valence_spin_splitting_coefficient_α_eV_Å": 0, "conduction_spin_splitting_meV": 0, "conduction_spin_splitting_coefficient_α_eV_Å": 0}, "ground_state": {"method": "r²SCAN", "program": "dft", "energy_above_hull_meV_per_atom": 0, "magnetic_order": "none"}, "notes_on_the_results": {"notes": ["Without the coupling, neither edge is a threefold level that lies clear of the other bands, so no split-off energy is given."]}, "run_times": {"this_property": ["r²SCAN+SOC single point with band energies (28 atoms, 32 k-points, with a search for the band edges over many further k-points): 10 s on 16 vCPUs (AMD EPYC)."]}}